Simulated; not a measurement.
{"formula": "Ca3Y2Si3O12", "space_group": "Ia-3d", "property": "refractive index and optical absorption", "method": {"name": "r²SCAN by independent particles, moved to HSE06's gap, without excitons, local fields, phonons or spin–orbit coupling", "program": "dft", "known_error": "In our tests on 54 crystals with direct gaps over 1.2 eV, it missed the refractive index measured below the gap by 3% on average, while Abbe numbers were about a quarter too high, and absorption near the edge was often only half the measured."}, "notes": ["The remaining notes are on the crystal's structure and ground state.", "The gap in r²SCAN is typically 20 to 30% too narrow, by our tests."], "values": {"refractive_index_at_long_wavelengths": 1.74, "electronic_permittivity": 3.03, "refractive_index_at_589_nm": 1.76, "abbe_number": 63, "onset_of_direct_absorption_at_1_per_μm_eV": 6.46, "onset_above_band_gap_eV": 0.79, "onset_of_direct_absorption_at_10_per_μm_eV": 7.9, "direct_absorption_at_589_nm_per_μm": 0, "efficiency_of_an_ideal_solar_cell_0.5_μm_thick_by_direct_absorption_percent": 0.0}, "structure": {"cell": {"a": 12.546}, "sites": [["Ca", "24c", 0.125, 0, 0.25], ["Y", "16a", 0, 0, 0], ["Si", "24d", 0.375, 0, 0.25], ["O", "96h", 0.0415, 0.0543, 0.6642]], "relaxed_in": "r²SCAN", "starting_structure": "a calculated one from the Materials Project"}, "ground_state": {"method": "r²SCAN", "program": "dft", "energy_above_hull_meV_per_atom": 19, "magnetic_order": "none"}, "notes_on_the_results": {"notes": ["Every transition is moved up by 1.18 eV, which makes the least direct gap 5.67 eV, as in HSE06. That is also its band gap.", "The transition across r²SCAN's least direct gap, at Γ, is forbidden or nearly so: its Kane energy 2|p|²/m is under 0.01 eV. The first transition at that point whose mean Kane energy is 1 eV or more lies 0.76 eV higher.", "Direct absorption that is under 1 per μm, but can still matter in a thick piece, begins at the least direct gap of 5.67 eV.", "Up to 13 eV, the mean ε₂, smoothed by 0.1 eV, has a peak of 4.7 at 10.2 eV.", "The onsets share the error of HSE06's gap. In our tests on crystals other than halides to which it gave 4 to 6 eV, HSE06 missed 14 measured band gaps by 0.4 eV on average, nearly always too narrow, and 28 edges of absorption by as much, either way."]}, "run_times": {"this_property": ["HSE06 single point with band energies (80 atoms, 2×2×2 k-mesh, bands at 1 k-point): 33 s on 32 vCPUs (AMD EPYC).", "r²SCAN single point with independent-particle optics (80 atoms, 3×3×3 k-mesh, 591 bands, k·p interpolation between the k-points): 71 s on 16 vCPUs (AMD EPYC).", "r²SCAN single point with independent-particle optics (80 atoms, 3×3×3 k-mesh, 1 k-point for the optics, 230 empty bands): 34 s on 16 vCPUs (AMD EPYC).", "Together these used 46 vCPU-minutes."]}}